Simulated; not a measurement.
{"formula": "NaBa3TaO6", "space_group": "R-3c", "property": "Bader charges", "method": {"name": "r²SCAN, with Bader's analysis of the density", "program": "our DFT code", "known_error": "In our tests on over 100 crystals, our DFT code's and VASP's mean charges of an element differed by 0.01 e in the median, and by about 0.3 e at most, in perchlorates, where our DFT code's match a calculation with all the electrons."}, "notes": ["A Bader charge is not an oxidation state: in a salt it's usually smaller, and in an alloy it also counts how the atoms share the space.", "Our own script averages the atoms' charges, and gives any maximum of the density on a bond between two like atoms of a non-metal or metalloid to those atoms.", "The values leave out spin–orbit coupling.", "The remaining notes are on the crystal's structure and ground state.", "In a wide-gap oxide of Ti, V, Nb, Ta, Mo or W, the gap in r²SCAN is typically 0 to 15% below the measured edge of absorption, by our tests."], "values": {"mean_charges_e": {"Na": 0.86, "Ba": 1.55, "Ta": 2.93, "O": -1.41}, "mean_basin_volumes_Å3": {"Na": 8.6, "Ba": 24.2, "Ta": 9.0, "O": 15.4}}, "structure": {"cell": {"a": 10.296, "c": 11.936}, "sites": [["Na", "6a", 0, 0, 0.25], ["Ba", "18e", 0.3513, 0, 0.25], ["Ta", "6b", 0, 0, 0], ["O", "36f", 0.0202, 0.1683, 0.4021]], "relaxed_in": "r²SCAN", "starting_structure": "a calculated one from the Materials Project"}, "ground_state": {"method": "r²SCAN", "program": "our DFT code", "energy_above_hull_meV_per_atom": 0, "magnetic_order": "none"}, "run_times": {"this_property": ["Our DFT code, r²SCAN single point with Bader charges (22 atoms, 112 k-points): 26 s on 4 vCPUs (AMD EPYC)."]}}